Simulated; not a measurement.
{"formula": "MgSnN2", "space_group": "Pna2_1", "property": "point defect", "of": {"defect": "N on Sn's site"}, "method": {"name": "r²SCAN supercell at one k-point, searched from several starting structures in PBEsol, corrected for its size, and set against HSE06's band edges", "program": "VASP 6.6.1, with our DFT code for the band edges and the permittivity, and pydefect 0.10.1 for the correction", "known_error": "This sort of defect wasn't checked systematically, but donors' levels deeper than 0.1 eV were 0.4 eV from measured ones on average, and anion vacancies' 0.6 eV; formation energies were 0.5 eV off for Schottky and Frenkel pairs, nearly all in halides, and a like calculation of neutral oxygen vacancies was 0.8 eV off."}, "notes": ["Only the nearest neighbours are listed, so longer bonds may be left out.", "The remaining notes are on the crystal's structure and ground state.", "The gap in r²SCAN is typically 20 to 30% too narrow, by our tests."], "caution": "Some of these results are doubtful; see the notes after them.", "structure": {"cell": {"a": 5.913, "b": 6.878, "c": 5.477}, "sites": [["Mg", "4a", 0.0831, 0.1246, 0], ["Sn", "4a", 0.0834, 0.6257, 0.0029], ["N", "4a", 0.0788, 0.6221, 0.382], ["N", "4a", 0.0852, 0.1276, 0.3843]], "relaxed_in": "r²SCAN", "starting_structure": "a calculated one from the Materials Project"}, "values": {"host_band_gap_eV": 2.27, "stable_charges": null, "transition_levels": [{"charges": "+2/+1", "above_valence_band_eV": 1.19, "below_conduction_band_eV": 1.08}, {"charges": "+1/0", "above_valence_band_eV": null, "below_conduction_band_eV": null}, {"charges": "0/-1", "above_valence_band_eV": null, "below_conduction_band_eV": null}], "formation_energy_with_fermi_level_at_valence_band_top_eV": {"+2": 4.19, "+1": 5.38, "0": null, "-1": 9.17}, "formation_energy_with_fermi_level_in_mid_gap_eV": null, "growth_for_these_energies": {"chemical_potentials_from_elements_at_0_K_eV": {"N": -0.35, "Sn": 0.0}, "in_equilibrium_with": ["elemental Sn", "solid Mg₃N₂ from the Materials Project"]}, "unpaired_electrons": {"+2": 1, "+1": 0, "0": 1, "-1": 0}}, "ground_state": {"method": "r²SCAN", "program": "our DFT code", "energy_above_hull_meV_per_atom": 0, "magnetic_order": "none"}, "notes_on_the_results": {"notes": ["Charges from +2 to −1 were calculated, in a supercell of 64 atoms whose images lie 10.6 Å apart. There, at one mean-value k-point, away from Γ, VASP relaxed a range of defect structures with PBEsol, and then, with r²SCAN, the best at each charge that the defect held. A relaxation stops, often at its first step in the second functional, once it is predicted to gain under 4 meV more in the first or 8 meV in the second, and that gain is counted. One that runs out of steps may have up to 50 meV left. The size correction (after Kumagai and Oba) uses a static permittivity of 8.8 to 10.4 by axis.", "Aligned by the mean electrostatic potential, HSE06's valence-band top lies 0.54 eV below r²SCAN's, and its conduction-band bottom 0.13 eV above r²SCAN's, whose gap is 1.59 eV with the supercell's settings. These values leave out spin–orbit coupling, which hardly changes the ground state's gap. Unless it is said below, a deep level stays put while those edges move, so its depth changes by that edge's shift.", "The charges' crossing (+1/−1) lies 1.90 eV above the valence-band top.", "At a charge of +1, it has 3 N at 1.38 Å, where Sn had 4 N at 2.07 Å (of which 1 N is now 3.40 Å away), and lies 0.6 Å off the site, and 4 N atoms have moved 0.5 to 0.7 Å off their sites. At a charge of +2, with one unpaired electron and 85% of the atoms' spin on one N, it has 3 N at 1.35 to 1.39 Å, where Sn had 4 N at 2.07 Å (of which 1 N is now 3.12 Å away), and lies 0.8 Å off the site, and 2 N atoms have moved 0.6 to 0.7 Å towards the defect's site. At a charge of −1, it has 1 N at 1.16 Å, where Sn had 4 N at 2.07 Å (of which 3 N are now 2.47 to 2.96 Å away), and lies 0.6 Å off the site, and one N atom has moved 0.8 Å away from the defect's site. At a charge of 0 the defect has the localised electron. 34% of its orbital is on one N, with 30% in all on three more N and 7% on one Sn nearby. The first N's 3 bonds to N, of 1.38 Å, lengthen by 0.04 Å.", "By these energies the crystal can't form from N₂ at 1000 K and 1 bar (−1.03 eV for N), so the growth that needs the least of that gas is taken, whether or not it is the best.", "At a charge of +1 the defect can capture a hole from the valence-band top, which frees 1.19 eV. Its luminescence isn't settled, since with the atoms held the charge of +2 didn't stay on the defect, so these numbers are only for information. The atoms then move, and give 0.94 eV to phonons, so the emission peaks at 0.26 eV. Of that relaxation, 0.15 eV is the correction for the cell's size, mostly for the ions' polarisation beyond it. The motion and its forces are only those within the cell. By the forces that set off that motion, the phonons' mean energy is 34 meV, and so the Huang–Rhys factor is 28. That makes the band 0.42 eV wide at half its height in the cold, and 0.55 eV at 300 K. The two states' parabolas cross 0.02 eV up, which is the classical barrier to capture without light. The atoms can also come to rest in another structure, as the check of that charge shows, and the energy that they give to phonons includes the further fall from there. Any error in HSE06's gap passes into these energies.", "Its structures include those of a second search, for the crystal's doping limits, which chooses its own starting structures and charges. That search found the best at charges of +2 and −1. Each of those new best structures, as PBEsol had it, was also relaxed at the charges beside its own, which gave no clearly lower state in which the defect holds its charge. Such a structure was kept in place of the first search's only if r²SCAN put it over 0.05 eV lower, both with and without the size correction and the band edges' moves. As a check, the structure that traps the electron was relaxed in r²SCAN without it, at a charge of +1. It ended level with the state that is counted, or 0.01 eV below it with the size correction. The values leave that gain out. As a check on the capture, its final charge was relaxed in r²SCAN from the initial charge's structure. It ended in another structure, 0.22 eV above the state that is counted, or 0.24 eV above it with the size correction.", "At a charge of 0 the electron is loosely trapped. In our tests such ones came out up to 1.1 eV deeper than in HSE06, so that charge's energy and levels aren't settled. That charge may be the lowest in mid-gap, so the energy there isn't settled.", "These numbers aren't settled, and are only for information. The charges that came out stable are +2, +1, 0 and −1. With the Fermi level at the valence-band top, the formation energy came out at 6.99 eV at a charge of 0. A localised carrier's energy is from an orbital of the distorted cell without it, and moves with its band edge from r²SCAN to HSE06. Counted from the valence-band top, the runs put the level (+1/0) at 1.61 eV and the level (0/−1) at 2.19 eV. In mid-gap the formation energy came out at 6.46 eV."]}, "run_times": {"this_property": ["Our DFT code, r²SCAN single point (16 atoms, 48 k-points): 25 s on 4 vCPUs (AMD EPYC 7R43).", "Our DFT code, HSE06 single point (16 atoms, 54 k-points): 64 s on 16 vCPUs (Intel Xeon).", "Our DFT code, r²SCAN single point with band energies (16 atoms, 108 k-points, bands at 4 k-points): 27 s on 4 vCPUs (Intel Xeon Platinum 8488C).", "Our DFT code, r²SCAN DFPT Γ-point phonons, permittivity and Born charges with their ground state (16 atoms, 72 k-points, 294-point k-mesh for the density and further k-points of its own for the field's response): 64 s on 16 vCPUs (AMD EPYC).", "pydefect, finite-size charge corrections, 43 runs: 2 to 3 s each on 4 vCPUs (AMD EPYC), summing to 1.7 min.", "A calculation may also rest on runs that weren't added for it.", "Its runs, timed or not, include those on the perfect crystal, and any on an element, but not those behind its hull of competing phases."]}}